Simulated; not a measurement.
{"title": "The binding of Al–Mn pairs in Cu", "host": {"structure": "face-centred cubic", "space_group": "Fm-3m (225)", "sites_in_the_supercell": 108, "its_shortest_side_Å": 10.7}, "method": "Plane-wave PAW DFT in VASP 6.6.1, at 0 K and with no zero-point energy, in one periodic supercell of the ideal crystal. The learned potential PET-MAD proposed starts, and r²SCAN relaxed them. PBEsol and RPBE are single points on those structures, scaled to each one's own volume, and might themselves prefer others. All three share r²SCAN's corrections for a denser k-mesh and for elastic images. Relaxations were at a fixed lattice, at 420 eV on a 2×2×2 shifted mesh. The pairs' began shaken, and any symmetry that they nearly ended with was then made exact. The guests' values are from final single points at 500 eV, on a 4×4×4 shifted mesh, with Gaussian smearing of 0.2 eV extrapolated to none. The denser mesh is 6×6×6 shifted, with r²SCAN's density held, so VASP warns of its stress and forces, which aren't used. The potential relaxed 16 placings of the pair, and r²SCAN 3 of those: the nearest few, and the potential's lowest. So a lower form, or a bound one further apart, can have been missed. Alone, Mn was relaxed with spin. The pairs were relaxed with spin, from one set of starting moments. A run with spin began with a few cycles of PBEsol+U, which aren't meant to converge, so that its moments started full. No value has a U.", "definitions": "A binding energy is the total energy of the two lone guests' cells, less that of the pair's cell and the perfect one, so it's positive where they attract. It's corrected for each cell's elastic energy with its periodic images, by point dipoles in an anisotropic continuum, from r²SCAN's stresses and stiffness in all three methods. Each guest is on the site that r²SCAN found lowest for it alone, of those listed as tried, and may shift in a pair. Only the lowest place of each sort is given, and another, such as a second kind of void, can lie within 0.03 eV. The host lacks only the atoms that the guests replace. No further vacancy, antisite or third guest takes part, and nothing precipitates, though any of those may lie far lower. Spins are collinear, with no spin–orbit coupling. A relaxation volume is that by which the free crystal would swell, and a moment is that in the atom's own sphere. A guest's neighbours are the host's atoms up to 0.35 Å beyond its nearest. A lone guest's offset of under 0.1 Å from its site may only be left from a shaken start.", "lab_check": "Pairs of two substitutional guests narrowly missed one of our marks against measurements. For five first-neighbour pairs of In in Cu and Ag, measured by perturbed angular correlation (tabulated by Baumvol et al., Phys. Rev. B 22, 5115), r²SCAN's mean error is 0.032 eV, or 29% of their mean binding, where the mark was 30%. But its mean error in their differences is 78% of the mean difference, where the mark was 70%. The sign is right in those five, and in five of six others of In in Ag (measured by Sternik and Królas). The sixth, In–Mn, attracts in the lab, while r²SCAN finds next to no binding. No other host, and no non-metal guest, was checked.", "known_errors": "The cell's size is probably the largest error. Going from 108 to 256 atoms moved r²SCAN's binding energy of the closest pair by 0.004 eV (2%) for Al–Al in Cu and 0.005 (10%) for Cu–Cu in Al, but by 0.08 (48%) for Ti–O in Al, whose greatest fell by 0.06 (60%). So one of under about 0.1 eV may be the cell's, even where the methods agree. Relaxing at the coarser settings can leave 0.02 eV, which is 20% of a weak binding of 0.1 eV. In five cases, denser meshes moved r²SCAN's by up to 0.024 eV (at most 14% of a case's largest), and the other two methods', with the shared correction, by up to 0.04 (at most 42%). In two, a higher cutoff with harder datasets moved them by up to 0.008 eV (5%). Those tests moved a lone guest's relaxation volume by up to 1.3 Å³ (20%). A harder search with the same potential, from another seed, found no lower pair in 6 of 6 cases. All these tests were in Al or Cu, but for one of the self-consistent mesh in Mo. Halving the smearing moves a binding energy by 0.005 eV on average (5% of a weak one), and by up to 0.025. No second code has repeated these values.", "host's_volume_per_atom_Å³": {"r²SCAN": 11.39, "PBEsol": 11.31, "RPBE": 12.41}, "lone_guests_in_r²SCAN": {"Al": {"site": "in place of Cu", "neighbours_Å": "12 Cu at 2.54", "off_its_site_Å": 0.0, "Bader_charge": 1.76, "relaxation_volume_Å³": 2.5, "principal_elastic_dipoles_eV": [2.5, 2.5, 2.5]}, "Mn": {"site": "in place of Cu", "neighbours_Å": "12 Cu at 2.56", "off_its_site_Å": 0.0, "Bader_charge": 0.72, "moment_μB": 3.93, "relaxation_volume_Å³": 3.6, "principal_elastic_dipoles_eV": [3.7, 3.7, 3.7]}}, "pairs": [{"distance_Å": 2.65, "binding_energy_eV": {"r²SCAN": -0.088, "PBEsol": -0.047, "RPBE": -0.043}, "of_which_the_corrections_eV": {"for_images": 0.004, "to_the_densest_mesh": 0.021}, "r²SCAN": {"their_sites'_distance_Å": 2.53, "shared_neighbours": 4, "change_in_relaxation_volume_Å³": 0.0, "host's_largest_move_Å": 0.05, "Al": {"neighbours_Å": "1 Cu at 2.49, 4 Cu at 2.52, 2 Cu at 2.54, 4 Cu at 2.58", "off_its_site_Å": 0.07, "Bader_charge": 1.67, "moment_μB": -0.01}, "Mn": {"neighbours_Å": "1 Cu at 2.52, 4 Cu at 2.54, 2 Cu at 2.56, 4 Cu at 2.58", "off_its_site_Å": 0.06, "Bader_charge": 0.62, "moment_μB": 3.86}}}, {"distance_Å": 3.56, "binding_energy_eV": {"r²SCAN": 0.022, "PBEsol": 0.02, "RPBE": 0.021}, "of_which_the_corrections_eV": {"for_images": 0.003, "to_the_densest_mesh": 0.016}, "r²SCAN": {"their_sites'_distance_Å": 3.57, "shared_neighbours": 4, "change_in_relaxation_volume_Å³": -0.1, "host's_largest_move_Å": 0.04, "Al": {"neighbours_Å": "8 Cu at 2.54, 4 Cu at 2.55", "off_its_site_Å": 0.01, "Bader_charge": 1.76, "moment_μB": 0.0}, "Mn": {"neighbours_Å": "12 Cu at 2.56", "off_its_site_Å": 0.0, "Bader_charge": 0.73, "moment_μB": 3.93}}}, {"distance_Å": 4.4, "binding_energy_eV": {"r²SCAN": -0.002, "PBEsol": 0.011, "RPBE": 0.01}, "of_which_the_corrections_eV": {"for_images": 0.003, "to_the_densest_mesh": 0.014}, "r²SCAN": {"their_sites'_distance_Å": 4.37, "shared_neighbours": 2, "change_in_relaxation_volume_Å³": -0.2, "host's_largest_move_Å": 0.04, "Al": {"neighbours_Å": "9 Cu at 2.54, 3 Cu at 2.55", "off_its_site_Å": 0.01, "Bader_charge": 1.76, "moment_μB": 0.0}, "Mn": {"neighbours_Å": "3 Cu at 2.55, 9 Cu at 2.56", "off_its_site_Å": 0.01, "Bader_charge": 0.72, "moment_μB": 3.92}}}], "greatest_binding_energy_of_these_eV": {"r²SCAN": 0.022, "PBEsol": 0.02, "RPBE": 0.021}, "the_methods'_agreement": {"the_closest_form": "repels in r²SCAN, PBEsol and RPBE", "each_method's_lowest_form": "attracts in r²SCAN and RPBE; is within 0.02 eV of no binding in PBEsol", "methods_that_prefer_another_form_than_r²SCAN's_by_over_0.02_eV": "none"}, "pairing_constant": {"about": "The number of pairs over the product of the lone guests' numbers, all three counted per host atom, in a dilute solution at equilibrium. It's summed over the listed forms that bind, each by its number of orientations, and has no vibrational or magnetic entropy, so it's good only to an order of magnitude at best. It's less sure where a lone guest rattles on its site, as F does in Cu, whose 24 orientations could as well count as one. The guests may not move fast enough to reach it.", "log10_at_100_°C": {"r²SCAN": 1.1, "PBEsol": 1.7, "RPBE": 1.6}, "log10_at_400_°C": {"r²SCAN": 0.9, "PBEsol": 1.6, "RPBE": 1.6}}, "atoms_near_r²SCAN's_lowest_pair_Å": "Al 0.00 0.00 0.00; Mn -3.56 0.00 0.00; Cu -1.77 1.82 0.00; Cu -1.77 0.00 1.82; Cu -1.77 -1.82 0.00; Cu -1.77 0.00 -1.82; Cu 1.80 1.80 0.00; Cu 1.80 0.00 1.80; Cu 1.80 -1.80 0.00; Cu 1.80 0.00 -1.80; Cu 0.01 1.80 1.80; Cu 0.01 -1.80 1.80; Cu 0.01 1.80 -1.80; Cu 0.01 -1.80 -1.80; Cu -5.37 1.81 0.00; Cu -5.37 0.00 1.81; Cu -5.37 -1.81 0.00; Cu -5.37 0.00 -1.81; Cu -3.57 1.81 1.81; Cu -3.57 -1.81 1.81; Cu -3.57 1.81 -1.81; Cu -3.57 -1.81 -1.81", "run_times": ["a reference's energy against its size, by r²SCAN in VASP (1 atoms): 138 s on 32 vCPUs (AMD EPYC).", "a reference's energy against its size, by PBEsol in VASP (1 atoms): 50 s on 32 vCPUs (AMD EPYC).", "a reference's energy against its size, by RPBE in VASP (1 atoms): 55 s on 32 vCPUs (AMD EPYC).", "a relaxation by r²SCAN at the quick settings, in VASP, 6 runs (108 atoms): 539 to 3,344 s each on 32 vCPUs (AMD EPYC, Intel Xeon).", "the strained host, for its stiffness, by r²SCAN in VASP, 6 runs (1 atoms): 391 to 592 s each on 32 vCPUs (AMD EPYC).", "tests of the perfect cell for a distortion and a moment, by r²SCAN in VASP (108 atoms): 4,659 s on 32 vCPUs (AMD EPYC).", "a single point by r²SCAN at the final settings, and on a denser mesh with its density held, in VASP, 6 runs (108 atoms): 1,331 to 18,566 s each on 32 vCPUs (AMD EPYC, Intel Xeon).", "a search with the learned potential PET-MAD, 3 runs: 42 to 60 s each on 8 vCPUs (AMD EPYC, Intel Xeon).", "a single point by PBEsol at the final settings, in VASP, 6 runs (108 atoms): 366 to 8,082 s each on 32 vCPUs (AMD EPYC, Intel Xeon).", "a single point by RPBE at the final settings, in VASP, 6 runs (108 atoms): 449 to 9,986 s each on 32 vCPUs (AMD EPYC, Intel Xeon)."]}